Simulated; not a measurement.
{"formula": "Cs6CmS4", "space_group": "P6_3mc", "property": "relaxed structure and formation energy", "method": {"name": "r²SCAN+rVV10", "program": "dft", "known_error": "On compounds of Pa to Cm in our tests, with or without rVV10, it missed over 50 measured formation enthalpies by 0.07 to 0.08 eV per atom and 147 volumes by 2.2% on average."}, "notes": ["DFT took every step of the relaxation. No distortion of lower symmetry was looked for, except any that an order of spins or orbitals brings, so the crystal may be unstable against one.", "The values with spin–orbit coupling rest on a further run, with no atom moved and the spins started along c. All the others leave it out. With Pa to Cm we haven't tested the coupling's effect on the formation energy against measurement, and it can differ much between functionals and between programs.", "The hull is built from a list of measured and predicted phases of these elements, in the same method. Most of those were relaxed by a learned potential and then loosely by DFT, which in a few left the potential's cell as it was.", "In our tests the cohesive energies of Th to Cm missed by up to 1 eV per atom.", "The density takes Cm's mass number as 247.", "A label such as Cs1 counts that element's sites, in the structure's order.", "Our list of phases has no other structure of this formula, so none was compared.", "Nearly all the compounds of Cm from which the hull is built are copies of like elements' compounds, so a missing competing phase is likelier than usual.", "Curium has no stable isotope, so this crystal is radioactive.", "r²SCAN+rVV10 can choose the wrong magnetic order, or give one to a crystal that really has none."], "caution": "Some of these results are doubtful; see the notes after them.", "values": {"formation_energy_eV_per_atom": -1.443, "energy_above_hull_meV_per_atom": 5, "cohesive_energy_eV_per_atom": 3.36, "band_gap_eV": 0.61, "gap_is_direct": false, "least_direct_gap_eV": 0.66, "density_g_per_cm3": 4.34, "volume_Å3_per_atom": 40.77, "magnetic_order": "antiferromagnetic", "kind_of_order_is_decided_in_this_method": true, "net_moment_μB_per_formula_unit": 0.0, "formation_energy_with_spin_orbit_eV_per_atom": -1.442, "band_gap_with_spin_orbit_eV": 0.59, "dimensions_of_bonding": 3, "is_polar": true, "nearest_neighbours_Å": {"Cm–S": 2.64, "Cs–S": 3.49}, "neighbours": {"Cs1": "4 S (2 at 3.56, 1 at 3.63 and 1 at 3.87 Å) [CsS₄, with angles of 70, 99, 106 and 147°]", "Cs2": "6 S (5 at 3.49 to 3.76 and 1 at 4.24 Å), 1 Cm at 3.90 Å and 6 Cs (2 at 4.19, 2 at 4.24 and 2 at 4.33 Å) [1 more Cm at 4.27 Å]", "Cm": "4 S (3 at 2.64 and 1 at 2.65 Å) [CmS₄ tetrahedron]", "S1": "1 Cm at 2.65 Å and 9 Cs (3 at 3.49, 3 at 3.87 and 3 at 4.24 Å)", "S2": "1 Cm at 2.64 Å and 7 Cs (4 at 3.56, 1 at 3.63 and 2 at 3.76 Å)"}, "lowest_mixture_of_other_formulas": [{"formula": "Cs2S", "space_group": "Pnma", "share_of_atoms": 0.545, "formation_energy_eV_per_atom": -1.279, "structure_is_from": "the Materials Project"}, {"formula": "CsCmS2", "space_group": "P6_3/mmc", "share_of_atoms": 0.364, "formation_energy_eV_per_atom": -2.062, "structure_is_by_analogy": true}, {"formula": "Cs", "share_of_atoms": 0.091}], "energy_above_that_mixture_meV_per_atom": 5}, "structure": {"cell": {"a": 11.149, "c": 8.332}, "sites": [["Cs", "6c", 0.1331, 0.8669, 0], ["Cs", "6c", 0.469, 0.531, 0.3005], ["Cm", "2b", "1/3", "2/3", 0.7047], ["S", "2b", "1/3", "2/3", 0.0229], ["S", "6c", 0.2045, 0.7955, 0.5974]], "relaxed_in": "r²SCAN+rVV10", "before_relaxation": {"source": "a guess, made by putting other elements into another crystal's structure, with its cell estimated from like compounds, by learned potentials and a fit to DFT's volumes", "space_group": "P6_3mc", "cell": {"a": 11.287, "c": 8.44}, "sites": [["Cs", "6c", 0.1327, 0.8673, 0], ["Cs", "6c", 0.4652, 0.5348, 0.3134], ["Cm", "2b", "1/3", "2/3", 0.7202], ["S", "2b", "1/3", "2/3", 0.0372], ["S", "6c", 0.2054, 0.7946, 0.6111]]}}, "notes_on_the_results": {"notes": ["The formation energy is relative to bcc Cs, antiferromagnetic distorted double hcp Cm and orthorhombic S₈.", "The relaxed crystal is itself among the listed phases, one built by analogy with a form of Cs₆NdS₄.", "The band gap is indirect, from H to a point near k = (0, 0, 0.27). The least direct gap lies at H. Here k is in the reciprocal axes of the conventional cell.", "Spin–orbit coupling changes the gap by at most a third, and on average narrows the direct gaps by under a third of the least one, so the bands are taken not to be inverted by it.", "At its size, the gap in r²SCAN+rVV10 is typically 20 to 40% too narrow, by our tests, and can be under half the real one."]}, "run_times": {"relaxation_and_ground_state": ["r²SCAN+rVV10 single point (22 atoms, 12 k-points, spin-polarised): 4.4 min on 4 vCPUs (Intel Xeon).", "r²SCAN+rVV10 single point, 7 runs (spin-polarised, light settings): from 82 s (22 atoms, 80 k-points) to 9.2 min (44 atoms, 40 k-points) on 16 vCPUs (Intel Xeon), summing to 28 min.", "r²SCAN+rVV10 relaxation, 4 runs (22 atoms, spin-polarised): from 4.3 min (150 k-points, 2 steps) to 8.7 min (36 k-points, 9 steps) on 16 vCPUs (Intel Xeon), summing to 25 min.", "r²SCAN+rVV10 single point with band energies, 3 runs (22 atoms, spin-polarised): from 2.3 min (3×3×3 k-mesh, bands at 14 k-points) to 5.5 min (80 k-points, bands at 59 k-points) on 16 vCPUs (Intel Xeon), summing to 12 min.", "r²SCAN+rVV10+SOC single point with band energies, 2 runs (22 atoms, 3×3×3 k-mesh): 9.1 min (bands at 14 k-points) and 44 min (with a search for the band edges over many further k-points) on 16 vCPUs (Intel Xeon).", "Together these used 32 vCPU-hours."]}}